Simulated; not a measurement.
{"formula": "C4H6NiO6", "space_group": "P2_1/c", "property": "refractive index and optical absorption", "method": {"name": "r²SCAN+U+rVV10 by independent particles, moved to HSE06's gap, without excitons, local fields, phonons or spin–orbit coupling", "program": "dft", "known_error": "We have no test on magnets, and in our tests on 54 other crystals with direct gaps over 1.2 eV, it missed the refractive index measured below the gap by 3% on average."}, "notes": ["In a magnet one shift for all transitions is crude, and those within an ion's own shell, which colour many such crystals, are missing. Local fields would lower the index and the absorption most for light polarised perpendicular to its layers. In our tests on four layered semiconductors, that index less the one within the layers was 0.2 to 0.6 too high, so a large birefringence may be half the real one, and a small one many times too small or of the wrong sign.", "The onsets share the error of HSE06's gap. In our tests on 44 magnetic insulators of 3d metals, HSE06 missed the measured gap, mostly an edge of absorption, by 0.7 eV on average, and was usually too wide.", "Coordinates of k are in the reciprocal axes of the conventional cell.", "The remaining notes are on the crystal's structure and ground state.", "In our tests on oxides of divalent Mn or Ni, the gap in r²SCAN with a U was mostly too narrow, by up to 1.8 eV.", "r²SCAN+U+rVV10 can choose the wrong magnetic order, or give one to a crystal that really has none."], "structure": {"cell": {"a": 4.978, "b": 6.894, "c": 8.951, "beta": 108.45}, "sites": [["Ni", "2a", 0, 0, 0], ["H", "4e", 0.2088, 0, 0.4163], ["H", "4e", 0.3472, 0.1851, 0.3234], ["H", "4e", 0.4695, 0.198, 0.0668], ["C", "4e", 0.0985, 0.7026, 0.2162], ["C", "4e", 0.1988, 0.1548, 0.3879], ["O", "4e", 0.1984, 0.617, 0.3473], ["O", "4e", 0.239, 0.6739, 0.6691], ["O", "4e", 0.265, 0.2332, 0.0289]], "relaxed_in": "r²SCAN+U+rVV10 (U = 2.4 eV on Ni)", "starting_structure": "a measured one from the Crystallography Open Database"}, "values": {"refractive_index_at_long_wavelengths": 1.64, "electronic_permittivity": 2.68, "refractive_index_at_589_nm": 1.65, "refractive_index_at_589_nm_by_polarisation": {"along a": 1.63, "along b": 1.65, "perpendicular to the ab plane": 1.68}, "birefringence_at_long_wavelengths": 0.047, "birefringence_at_589_nm": 0.051, "abbe_number": 56, "onset_of_direct_absorption_at_1_per_μm_eV": 5.84, "onset_above_band_gap_eV": 0.09, "onset_of_direct_absorption_at_10_per_μm_eV": 5.89, "direct_absorption_at_589_nm_per_μm": 0, "efficiency_of_an_ideal_solar_cell_0.5_μm_thick_by_direct_absorption_percent": 0.0}, "ground_state": {"method": "r²SCAN+U+rVV10", "program": "dft", "energy_above_hull_meV_per_atom": 146, "magnetic_order": "antiferromagnetic"}, "notes_on_the_results": {"notes": ["Every transition is moved up by 1.33 eV, which makes the least direct gap 5.84 eV, as in HSE06. The band gap in HSE06 is 5.76 eV, and without phonons nothing is absorbed between the two.", "The transition across r²SCAN+U+rVV10's least direct gap, at the zone-boundary point k = (0.5, 0, −0.5), is weak: its Kane energy 2|p|²/m is 0.44 eV, as a mean over polarisations. The first transition at that point whose mean Kane energy is 1 eV or more lies 1.95 eV higher. But absorption is strong just above that gap, so the transition across the least direct gap doesn't describe the edge.", "Some polarisation reaches 1 per μm at 5.84 eV, and at 6.10 eV all of them do, a spread of 0.26 eV. The first polarisation lies at 9° from c and the last nearly perpendicular to the bc plane, 76° apart.", "Up to 13 eV, the mean ε₂, smoothed, has peaks of 0.63 at 6.0 eV, 2.1 at 7.8 eV, 1.4 at 9.8 eV and 2.1 at 11.3 eV.", "The remaining notes are on the crystal's structure and ground state.", "Its volume ends 10% smaller and its cell's b ends 10% shorter than in the measured structure from which it began. The calculation leaves out thermal and zero-point expansion."]}, "run_times": {"this_property": ["HSE06 single point with band energies (34 atoms, 24 k-points, bands at 4 k-points, spin-polarised): 60 s on 16 vCPUs (AMD EPYC).", "r²SCAN+U+rVV10 single point with independent-particle optics, 2 runs (34 atoms, 144 k-points, spin-polarised): 1.9 min (1 k-point for the optics, 63 empty bands) and 62 min (86 empty bands) on 16 vCPUs (AMD EPYC).", "Together these used 17 vCPU-hours."]}}